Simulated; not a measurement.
{"formula": "Ge5F12", "space_group": "P2_1/c", "property": "lattice thermal conductivity", "of": {"temperature_K": 300}, "method": {"name": "the phonons' Boltzmann equation with three-phonon, four-phonon and isotope scattering, and wave-like tunnelling between branches, on forces from r²SCAN+rVV10", "program": "The DFT code, phono3py 4.13 and FourPhonon 1.3, with our own scripts for the force constants", "known_error": "In our tests near 300 K, some in PBEsol, crystals that were too anharmonic for this method or had imaginary modes came out at 0.3 to 4 times the measured value."}, "notes": ["An element's sites are numbered in the order in which the structure lists them.", "Wavevectors q are in the reciprocal axes of the conventional cell.", "The remaining notes are on the crystal's structure and ground state.", "The gap of a halide in r²SCAN+rVV10 is typically 25 to 35% too narrow, by our tests."], "caution": "Some of these results are doubtful; see the notes after them.", "structure": {"cell": {"a": 8.325, "b": 7.559, "c": 7.678, "beta": 93.79}, "sites": [["Ge", "2a", 0, 0, 0], ["Ge", "4e", 0.2014, 0.0624, 0.62], ["Ge", "4e", 0.3981, 0.6368, 0.6718], ["F", "4e", 0.0471, 0.1343, 0.1836], ["F", "4e", 0.1394, 0.6661, 0.5887], ["F", "4e", 0.1654, 0.1035, 0.8895], ["F", "4e", 0.3347, 0.5617, 0.8809], ["F", "4e", 0.3482, 0.6204, 0.2339], ["F", "4e", 0.3744, 0.2113, 0.6608]], "relaxed_in": "r²SCAN+rVV10", "starting_structure": "a measured one from the Crystallography Open Database"}, "values": {"conductivity_W_per_m_K": null}, "ground_state": {"method": "r²SCAN+rVV10", "program": "dft", "energy_above_hull_meV_per_atom": 6, "magnetic_order": "none"}, "notes_on_the_results": {"notes": ["The conductivity isn't settled, since at 300 K the calculated widths of its phonons are on average 14.0% of their frequencies, and we trust this perturbation theory only up to 8%. Without four-phonon scattering, whose calculated rates are unsure once they are so high, the mean width would be 8.7%. The fitted force constants give no imaginary phonon.", "The solution itself came to 0.71 W/(m K), as a mean over directions. That and the figures below may be far off, and count as no values. In our tests, crystals that were too anharmonic mostly came out at 0.4 to 0.9 times their measured conductivities, but CuI at 4 times. The force constants were fitted to the forces in 70 randomly displaced supercells, with Born charges found by perturbation theory with r²SCAN.", "By direction, the solution came to 0.84 W/(m K) along a, 0.66 along b and 0.64 along c.", "The heat capacity is 2.49 MJ/(m³ K). In displacements as large as classical thermal motion's, the cubic forces are 18% of the harmonic ones. The strongest bonds set that figure, which says little of a loosely held atom. Over all the modes, most of which carry little heat, the phonons' widths are on average 14.0% of their frequencies, and would be 8.7% without four-phonon scattering. Four-phonon collisions make 30% of the scattering of those that carry the heat.", "Half of the heat is carried by phonons below 33 cm⁻¹, and nine tenths below 384, in a spectrum that reaches 691 and whose widest gap runs from 630 to 676. Half is carried by free paths of over 2.7 nm, in modes that hold 0.66% of the heat capacity. Half is carried by phonons that are faster than 1.7 km/s, and half by those that live longer than 1.5 ps. These medians follow whichever modes still carry the heat, so more scattering can raise them.", "By frequency, in steps of 100 cm⁻¹ from zero, the shares of the heat are 71, 10, 5, 6, 2 and 5%, with 1% above 600. By branch, counted from the lowest at each wavevector, the first 6 carry 21, 23, 17, 1, 1 and 1%, and the other 96 together 37%.", "These are the 8 modes with the largest shares of the heat on this mesh of 175 wavevectors, each with its number of equivalent wavevectors, its frequency, speed and lifetime, and their joint share: branch 2 at q = (0, 0, 1/5), ×2, 16 cm⁻¹, 2.7 km/s, 6.0 ps, 4.6%; branch 3 at q = (0, 1/7, 0), ×2, 20 cm⁻¹, 3.2 km/s, 6.6 ps, 4.4%; branch 2 at q = (1/5, 0, 0), ×2, 16 cm⁻¹, 2.5 km/s, 5.1 ps, 2.9%; branch 3 at q = (1/5, 0, 0), ×2, 28 cm⁻¹, 3.4 km/s, 2.6 ps, 2.8%; branch 1 at q = (0, 1/7, 0), ×2, 12 cm⁻¹, 1.8 km/s, 13 ps, 2.7%; branch 1 at q = (1/5, 0, −1/5), ×2, 21 cm⁻¹, 2.7 km/s, 4.3 ps, 2.6%; branch 2 at q = (0, 1/7, 0), ×2, 14 cm⁻¹, 2.1 km/s, 8.4 ps, 2.6%; branch 2 at q = (1/5, 1/7, 0), ×4, 22 cm⁻¹, 2.1 km/s, 3.0 ps, 2.1%. The modes nearest Γ also stand for the longer waves that the mesh misses, so their shares, and those of the lowest frequencies, depend on the mesh. The four-phonon rates are sampled at random, so the lifetime and share of a mode that is scattered mostly that way can be far off.", "It would be 15% higher without four-phonon scattering, the same with one isotope of each element, and the same by relaxation times. Tunnelling between modes gives 72% of it, or 0.51 W/(m K), which is left out of the shares of the heat above. Our own correction for the longest sound waves, which phono3py's mesh samples poorly, gives 5% of the conductivity. In grains of 100 nm, whose walls scatter every phonon, it is 0.70 W/(m K), or 99% as much. Of the heat in those grains, tunnelling aside, half is carried below 33 cm⁻¹ and nine tenths below 388, and the lowest three branches carry 58%. With the bulk crystal's tunnelling, the conductivity within such a grain is 0.82 W/(m K) along a, 0.64 along b and 0.63 along c. Tunnelling isn't calculated again for the mean values without four-phonon scattering, with one isotope of each element and in grains, but is held at 0.51 W/(m K).", "By the fitted force constants, the lowest optical mode at Γ is 48 cm⁻¹, with 83% of its kinetic energy on F (36% on F2 and 32% on F1) and 17% on Ge (11% on Ge2); and the lowest mode of the waves that double the cell, at q = (1/2, 1/2, 0), is 27 cm⁻¹, with 70% of its kinetic energy on Ge (42% on Ge2 and 17% on Ge3) and 30% on F (10% on F6). Under 40 cm⁻¹ the fit can be off by tens of cm⁻¹, and can hide a weak instability.", "At 300 K its phonons are strongly damped. Heat then also shifts their frequencies, which is left out, and can change the value by a third or more.", "A separate calculation of its harmonic spectrum, by frozen waves, found no imaginary mode at its own wavevectors.", "The remaining notes are on the crystal's structure and ground state.", "Its volume ends 6% smaller than in the measured structure from which it began, which is beyond the usual error."]}, "run_times": {"this_property": ["Drawing of randomly displaced supercells: 4 s on 4 vCPUs (AMD EPYC).", "r²SCAN+rVV10 single point, 74 runs: from 9 s (102 atoms, 2 k-points) to 52 s (170 atoms, 4 k-points) on 16 vCPUs, summing to 29 min.", "r²SCAN DFPT permittivity and Born charges with their ground state (34 atoms, 3×3×3 k-mesh, further k-points of its own for the field's response): 26 s on 16 vCPUs (AMD EPYC).", "phono3py and FourPhonon, phonon Boltzmann transport with three-phonon scattering and randomly sampled four-phonon processes, after a fit of force constants to given forces (34 atoms, 175 three-phonon q-points): 13 min on 16 vCPUs (AMD EPYC).", "Together these used 11 vCPU-hours."]}}